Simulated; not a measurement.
{"formula": "KYbS2", "space_group": "R-3m", "property": "surface energy and work function", "of": {"face": "(0 0 0 1)", "termination": "half a plane of K, with S at 2.18 Å beneath it as cut"}, "method": {"name": "r²SCAN on a slab", "program": "dft", "known_error": "In our r²SCAN tests on four faces of Fe and Ni, work functions were 0.25 to 1.0 eV too low, and Fe's mean surface energy matched measurement; other magnets' are untested."}, "notes": ["The slab was started in the crystal's magnetic order, and no other was tried at the face.", "Its f electrons can settle in other orbitals than the crystal's, which isn't checked directly. In our tests that moved a metal's surface energy by about 0.1 J/m², and made an oxide's far too high.", "The surface stress is rough: in our test on one face of a metal, it went from 0.8 to 1.9 N/m with the mesh and the thickness.", "The moments are sizes, for each element's outermost atoms, however deep those lie. Each is within a sphere whose radius is about 0.4 of its atom's shortest bond, so a change in that bond at the face changes the value by that alone.", "The cut leaves half of one plane on each side, and a face that ends in a whole plane can have very different values.", "The cut breaks 21.5 K–S (3.19 Å) bonds per nm², for the two new faces together.", "The slab is bare and stoichiometric. A learned potential (PET-OMat) chose its cut and starting positions, from which r²SCAN relaxed it. A reconstruction may have been missed, and no other thickness was tried.", "The values leave out spin–orbit coupling.", "The remaining notes are on the crystal's structure and ground state.", "r²SCAN binds trivalent Yb too weakly, by about 0.6 eV for each Yb atom beyond its usual error, and divalent YbCl₂ by 0.4, in our tests against measurement. It also puts Yb's filled 4f levels too high, which narrows the gap of a compound of divalent Yb or closes it.", "r²SCAN can give a metal moments that are too large, or that the real one lacks, and can choose the wrong order."], "caution": "The crystal's structure or ground state is in some doubt; see the notes after the results.", "values": {"surface_energy_J_per_m2": 0.58, "work_function_eV": 1.67, "tensile_surface_stress_averaged_over_directions_N_per_m": -0.1, "outer_atoms_move_out_from_slab_middle_A": {"K": -0.33}, "moment_within_spheres_of_topmost_atoms_μB": {"Yb": 0.75}, "their_moment_within_spheres_in_the_crystal_μB": {"Yb": 0.77}}, "structure": {"cell": {"a": 4.018, "c": 21.696}, "sites": [["K", "3a", 0, 0, 0], ["Yb", "3b", 0, 0, 0.5], ["S", "6c", 0, 0, 0.2327]], "relaxed_in": "r²SCAN", "starting_structure": "a measured one from the Crystallography Open Database", "slab": {"atoms": 32, "thickness_A": 14.5, "surface_cell": {"a": 6.96, "b": 8.04, "gamma": 90.0}}}, "ground_state": {"method": "r²SCAN", "program": "dft", "energy_above_hull_meV_per_atom": 0, "magnetic_order": "antiferromagnetic"}, "notes_on_the_results": {"notes": ["The remaining notes are on the crystal's structure and ground state.", "With an open 4f shell on Yb, the crystal may really have a gap: in our tests r²SCAN left none in NaYbS₂, to which HSE06 gave 2.2 eV."]}, "run_times": {"this_property": ["The learned potential PET-OMat, first guess at the structure, which DFT may not use (16 atoms): 5 s on 4 vCPUs (AMD EPYC).", "The learned potential PET-OMat, screening and relaxations of candidate slabs, 4 runs: from 44 s (at most 96 atoms, 1 face) to 3.3 min (at most 124 atoms, 1 face) on 16 vCPUs, summing to 7.9 min.", "r²SCAN relaxation in a fixed cell, 3 runs (spin-polarised, cell with vacuum): from 1.7 min (32 atoms, 25 k-points, 4 steps) to 6.5 min (64 atoms, 15 k-points, 4 steps) on 16 vCPUs (Intel Xeon), summing to 12 min.", "r²SCAN single point, 6 runs (spin-polarised): from 42 s (16 atoms, 504 k-points) to 9.9 min (64 atoms, 28 k-points, cell with vacuum) on 16 vCPUs, summing to 24 min.", "Together these used 12 vCPU-hours.", "These runs were for 3 cuts of its faces together."]}}